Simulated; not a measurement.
{"material": "YGa₂ on Ge(110)", "family": "metallic compounds on silicon and germanium", "design": {"semiconductor": "Ge", "face": "(110)", "contact": "YGa2"}, "name": "YGa₂ on Ge(110)", "semiconductor": "Ge", "semiconductor_face": "(110)", "contact": "YGa2", "contact_structure": "relaxed from COD 1523117", "contact_space_group": "P6/mmm", "spin": "none, so any magnetic order is left out", "terminating_element": null, "segregated_element": null, "method": "Periodic cells of alternating semiconductor and contact, each with two interfaces and its own orientation of the contact, which takes the strain. The learned potential PET-MAD chose each cell's endings and arrangement. Our DFT code then relaxed all but the semiconductor's middle in r²SCAN (PAW, 480 eV). A barrier joins r²SCAN's Fermi level to the bulk's HSE06 band edges through the electrostatic potential in that middle, with spin–orbit coupling in the valence edge. It and the interface energy are means of the cell's two interfaces. The interface energy is against the bulk semiconductor and the strained contact, whose strain energy is the learned potential's, at the chemical potentials given, which are in the middle of any range that is left free, and against the pure element for any added atoms. That with no reservoir has each cell at the potentials that favour it least, of those that the two crystals allow. A relaxation has settled once its forces are under 0.12 eV/Å and the next step promises under 0.03 eV, or once they are under 0.35 eV/Å and two steps have gained under 0.03 eV.", "check_against_measurements": {"summary": "This method failed its comparison with measurements on such contacts. Against published barriers of 12 compound contacts on Si and Ge, half of them sputtered nitrides and most with one reading, it was 0.30 eV off (root mean square). The difference between two contacts was 0.36 eV off, which is worse than the 0.26 eV of predicting none, and had the right sign in only 7 of 18 pairs that differ by 0.2 eV or more. Three of the nitrides, including the worst miss, had an amorphous layer at the interface, which the calculation lacks, but it fails without them too. SiGe and interface energies are unchecked. So these values are this method's, and aren't known to be a real contact's.", "properties": {}}, "known_limit": "In the comparison with measurements, six of the seven contacts on Ge whose electron barriers were calculated under 0.35 eV measure 0.49 to 0.60 eV. So a low calculated electron barrier on Ge, or a high one for holes, is probably not a real contact's.", "notes": ["every interface is clean and at 0 K; the search lets the outer 3 to 4 Å of each crystal mix, which for a reactive metal can take up most or all of the contact, as that may be only 11 Å thick", "the search is short and can miss the lowest arrangement, and the barriers have no image lowering or band bending", "the k-mesh is shifted to leave out the zone's centre, so states at a band's very edge aren't sampled; a negative barrier means that the Fermi level lies in the band, and its size is rough", "VASP supplied the band edges' small steps from the k-mesh to the true extrema, and the spin–orbit shift"], "caution": "Some of these results are doubtful; see the notes after them.", "electron_barrier_eV": 0.46, "hole_barrier_eV": 0.19, "hse06_band_gap_eV": 0.65, "interface_energy_J_per_m2": 0.32, "interface_energy_with_no_reservoir_J_per_m2": 1.05, "values_are": "means over the cells", "cells_without_a_result": 0, "barrier_standard_error_eV": 0.07, "barrier_standard_error_is": "from the 0.14 eV by which such a contact's cells usually scatter", "chemical_potentials_against_the_elements_eV": {"Ge": 0.0, "Y": -1.18, "Ga": -0.59}, "cells": [{"contact_face": "(10-10)", "contact_strains_percent": [2.5, -3.5], "area_angstrom2": 68.3, "formula": "Ga29Ge79Y20", "electron_barrier_eV": 0.61, "hole_barrier_eV": 0.05, "interface_energy_J_per_m2": 0.15, "k_mesh": [6, 2, 1], "largest_force_eV_per_angstrom": 0.07, "relaxation_settled": true, "thickest_mixed_layer_angstrom": 1.2, "contact_atoms": 49, "contact_atoms_over_3.6_angstrom_from_the_semiconductors": 26, "structure_from_the_learned_potential": {"lattice_angstrom": [[0.0, 5.676, 0.0], [-12.04, 0.0, 0.0], [2.795, 0.069, 41.656]], "species": ["Ga", "Ga", "Ga", "Ga", "Ga", "Ge", "Ga", "Ga", "Y", "Y", "Y", "Y", "Ge", "Ge", "Ge", "Ge", "Ge", "Ge", "Ge", "Ge", "Ge", "Ge", "Ge", "Ge", "Ge", "Ge", "Ge", "Ge", "Ge", "Ge", "Ge", "Ge", "Ge", "Ge", "Ge", "Ge", "Ge", "Ge", "Ge", "Ge", "Ge", "Ge", "Ge", "Ge", "Ge", "Ge", "Ge", "Ge", "Ge", "Ge", "Ge", "Ge", "Ge", "Ge", "Ge", "Ge", "Ge", "Ge", "Ge", "Ge", "Ge", "Ge", "Ge", "Ge", "Ge", "Ge", "Ge", "Ge", "Ge", "Ge", "Ge", "Ge", "Ge", "Ge", "Ge", "Ge", "Ge", "Ge", "Ge", "Ge", "Ge", "Ge", "Ge", "Ge", "Ge", "Ge", "Ge", "Ge", "Y", "Y", "Y", "Y", "Ge", "Ga", "Ga", "Ge", "Ga", "Ga", "Ga", "Ga", "Y", "Y", "Y", "Y", "Ga", "Ga", "Ga", "Ga", "Ga", "Ga", "Ga", "Ga", "Y", "Y", "Y", "Y", "Ga", "Ga", "Ga", "Ga", "Ga", "Ga", "Ga", "Ga", "Y", "Y", "Y", "Y"], "cartesian_positions_angstrom": [[-7.099, 4.883, -17.01], [-10.341, 2.165, -16.99], [-4.33, 2.164, -16.986], [-1.057, 4.95, -16.971], [-2.674, 0.758, -15.874], [-8.746, 0.644, -15.88], [-5.66, 3.599, -15.488], [-11.726, 3.529, -15.482], [-8.67, 3.486, -14.778], [-2.665, 3.589, -14.734], [-5.72, 0.756, -14.599], [-11.71, 0.692, -14.552], [-2.743, 0.738, -13.438], [-8.643, 0.721, -13.403], [-5.948, 2.936, -12.535], [-12.005, 4.182, -12.508], [-10.013, 2.645, -12.108], [-3.942, 4.476, -12.08], [-8.035, 4.316, -12.004], [-2.008, 2.734, -11.972], [-6.019, 1.583, -10.218], [-0.007, 5.52, -10.205], [-10.067, 1.343, -10.022], [-4.044, 0.082, -9.993], [-7.97, 0.044, -9.982], [-1.951, 1.375, -9.941], [-6.02, 2.805, -8.062], [-12.03, 4.287, -8.059], [-10.047, 2.832, -8.041], [-4.035, 4.257, -8.031], [-8.011, 4.238, -8.016], [-1.99, 2.869, -8.0], [-2.007, 1.419, -6.02], [-10.033, 1.419, -6.02], [-6.02, 1.419, -6.02], [0.0, 0.0, -6.02], [-8.027, 0.0, -6.02], [-4.013, 0.0, -6.02], [0.0, 4.257, -4.013], [-8.027, 4.257, -4.013], [-4.013, 4.257, -4.013], [-10.033, 2.838, -4.013], [-6.02, 2.838, -4.013], [-2.007, 2.838, -4.013], [-10.033, 1.419, -2.007], [-6.02, 1.419, -2.007], [-2.007, 1.419, -2.007], [-8.027, 0.0, -2.007], [-4.013, 0.0, -2.007], [0.0, 0.0, -2.007], [-8.027, 4.257, 0.0], [-4.013, 4.257, 0.0], [0.0, 4.257, 0.0], [-6.02, 2.838, 0.0], [-2.007, 2.838, 0.0], [-10.033, 2.838, 0.0], [-6.02, 1.419, 2.007], [-2.007, 1.419, 2.007], [-10.033, 1.419, 2.007], [-4.013, 0.0, 2.007], [0.0, 0.0, 2.007], [-8.027, 0.0, 2.007], [-4.013, 4.257, 4.013], [0.0, 4.257, 4.013], [-8.027, 4.257, 4.013], [-2.007, 2.838, 4.013], [-10.033, 2.838, 4.013], [-6.02, 2.838, 4.013], [-2.007, 1.419, 6.02], [-10.033, 1.419, 6.02], [-6.02, 1.419, 6.02], [0.0, 0.0, 6.02], [-8.027, 0.0, 6.02], [-4.013, 0.0, 6.02], [-1.983, 2.89, 7.979], [-4.071, 4.186, 7.982], [-7.968, 4.192, 7.985], [-10.06, 2.891, 8.002], [-12.044, 4.39, 8.131], [-6.019, 2.649, 8.181], [-2.024, 1.51, 10.004], [-8.04, 5.577, 10.021], [-10.046, 1.532, 10.045], [-3.979, 5.491, 10.06], [-0.005, -0.021, 10.356], [-5.99, 1.336, 10.518], [-8.902, 3.562, 11.421], [-2.821, 3.564, 11.433], [-5.93, 3.556, 12.561], [-11.901, 3.659, 12.616], [-2.882, 0.725, 12.77], [-8.938, 0.792, 12.773], [-11.934, 0.793, 13.517], [-5.946, 0.723, 13.494], [-2.966, 3.534, 13.87], [-8.926, 3.634, 13.881], [-4.506, 5.052, 14.98], [-1.293, 2.202, 15.018], [-7.28, 2.147, 15.002], [-10.526, 5.102, 15.053], [-7.431, 5.033, 16.187], [-4.422, 2.163, 16.192], [-1.398, 5.037, 16.188], [-10.437, 2.217, 16.194], [-4.429, 5.006, 17.407], [-1.414, 2.182, 17.43], [-10.434, 5.044, 17.454], [-7.432, 2.2, 17.417], [-5.924, 0.767, 18.617], [-2.916, 3.61, 18.622], [-11.944, 0.786, 18.65], [-8.92, 3.621, 18.638], [-8.93, 0.78, 19.831], [-5.92, 3.603, 19.84], [-2.914, 0.772, 19.824], [-11.944, 3.619, 19.849], [-5.927, 0.766, 21.025], [-2.91, 3.613, 21.03], [-11.937, 0.783, 21.057], [-8.931, 3.614, 21.046], [-7.424, 2.175, 22.247], [-4.423, 5.032, 22.234], [-1.402, 2.215, 22.254], [-10.43, 5.04, 22.263], [-10.437, 2.208, 23.477], [-7.423, 5.016, 23.473], [-4.419, 2.175, 23.478], [-1.402, 5.052, 23.481]]}, "structure_relaxed_in_r2scan": {"lattice_angstrom": [[0.0, 5.676, 0.0], [-12.04, 0.0, 0.0], [2.8, 0.047, 41.667]], "species": ["Ga", "Ga", "Ga", "Ga", "Ga", "Ge", "Ga", "Ga", "Y", "Y", "Y", "Y", "Ge", "Ge", "Ge", "Ge", "Ge", "Ge", "Ge", "Ge", "Ge", "Ge", "Ge", "Ge", "Ge", "Ge", "Ge", "Ge", "Ge", "Ge", "Ge", "Ge", "Ge", "Ge", "Ge", "Ge", "Ge", "Ge", "Ge", "Ge", "Ge", "Ge", "Ge", "Ge", "Ge", "Ge", "Ge", "Ge", "Ge", "Ge", "Ge", "Ge", "Ge", "Ge", "Ge", "Ge", "Ge", "Ge", "Ge", "Ge", "Ge", "Ge", "Ge", "Ge", "Ge", "Ge", "Ge", "Ge", "Ge", "Ge", "Ge", "Ge", "Ge", "Ge", "Ge", "Ge", "Ge", "Ge", "Ge", "Ge", "Ge", "Ge", "Ge", "Ge", "Ge", "Ge", "Ge", "Ge", "Y", "Y", "Y", "Y", "Ge", "Ga", "Ga", "Ge", "Ga", "Ga", "Ga", "Ga", "Y", "Y", "Y", "Y", "Ga", "Ga", "Ga", "Ga", "Ga", "Ga", "Ga", "Ga", "Y", "Y", "Y", "Y", "Ga", "Ga", "Ga", "Ga", "Ga", "Ga", "Ga", "Ga", "Y", "Y", "Y", "Y"], "cartesian_positions_angstrom": [[-7.116, 4.96, -16.998], [-10.327, 2.155, -17.007], [-4.301, 2.171, -16.994], [-1.089, 4.973, -16.982], [-2.695, 0.756, -15.848], [-8.768, 0.674, -15.841], [-5.675, 3.609, -15.562], [-11.737, 3.518, -15.56], [-8.677, 3.511, -14.763], [-2.664, 3.594, -14.734], [-5.709, 0.785, -14.606], [-11.713, 0.666, -14.612], [-2.682, 0.72, -13.407], [-8.578, 0.736, -13.355], [-5.941, 2.908, -12.521], [-12.007, 4.182, -12.533], [-9.984, 2.589, -12.108], [-3.926, 4.506, -12.081], [-8.062, 4.298, -11.969], [-2.044, 2.734, -11.963], [-6.031, 1.582, -10.195], [-0.02, 5.496, -10.19], [-10.07, 1.322, -9.997], [-4.042, 0.082, -9.977], [-7.978, 0.033, -9.951], [-1.955, 1.375, -9.928], [-6.019, 2.808, -8.047], [-12.034, 4.28, -8.041], [-10.053, 2.831, -8.035], [-4.037, 4.255, -8.025], [-8.015, 4.222, -8.003], [-1.993, 2.872, -7.994], [-2.007, 1.419, -6.02], [-10.033, 1.419, -6.02], [-6.02, 1.419, -6.02], [0.0, 0.0, -6.02], [-8.027, 0.0, -6.02], [-4.013, 0.0, -6.02], [0.0, 4.257, -4.013], [-8.027, 4.257, -4.013], [-4.013, 4.257, -4.013], [-10.033, 2.838, -4.013], [-6.02, 2.838, -4.013], [-2.007, 2.838, -4.013], [-10.033, 1.419, -2.007], [-6.02, 1.419, -2.007], [-2.007, 1.419, -2.007], [-8.027, 0.0, -2.007], [-4.013, 0.0, -2.007], [0.0, 0.0, -2.007], [-8.027, 4.257, 0.0], [-4.013, 4.257, 0.0], [0.0, 4.257, 0.0], [-6.02, 2.838, 0.0], [-2.007, 2.838, 0.0], [-10.033, 2.838, 0.0], [-6.02, 1.419, 2.007], [-2.007, 1.419, 2.007], [-10.033, 1.419, 2.007], [-4.013, 0.0, 2.007], [0.0, 0.0, 2.007], [-8.027, 0.0, 2.007], [-4.013, 4.257, 4.013], [0.0, 4.257, 4.013], [-8.027, 4.257, 4.013], [-2.007, 2.838, 4.013], [-10.033, 2.838, 4.013], [-6.02, 2.838, 4.013], [-2.007, 1.419, 6.02], [-10.033, 1.419, 6.02], [-6.02, 1.419, 6.02], [0.0, 0.0, 6.02], [-8.027, 0.0, 6.02], [-4.013, 0.0, 6.02], [-1.98, 2.897, 7.964], [-4.069, 4.176, 7.966], [-7.968, 4.196, 7.974], [-10.061, 2.912, 7.983], [-12.049, 4.416, 8.139], [-6.022, 2.632, 8.173], [-2.072, 1.524, 9.985], [-8.072, 5.591, 10.003], [-10.03, 1.6, 10.052], [-3.971, 5.451, 10.055], [-0.012, -0.003, 10.422], [-5.984, 1.355, 10.544], [-8.838, 3.537, 11.397], [-2.747, 3.587, 11.389], [-5.899, 3.529, 12.612], [-11.93, 3.674, 12.646], [-2.866, 0.714, 12.754], [-8.927, 0.761, 12.768], [-11.926, 0.801, 13.641], [-5.93, 0.715, 13.559], [-2.985, 3.52, 13.827], [-8.927, 3.614, 13.857], [-4.484, 5.02, 14.987], [-1.336, 2.234, 15.021], [-7.311, 2.134, 15.012], [-10.512, 5.042, 15.06], [-7.425, 4.999, 16.211], [-4.411, 2.156, 16.223], [-1.402, 5.055, 16.231], [-10.441, 2.198, 16.217], [-4.422, 4.994, 17.412], [-1.41, 2.204, 17.433], [-10.422, 5.036, 17.459], [-7.457, 2.165, 17.425], [-5.902, 0.776, 18.604], [-2.905, 3.623, 18.639], [-11.958, 0.767, 18.633], [-8.926, 3.602, 18.639], [-8.928, 0.765, 19.85], [-5.926, 3.602, 19.834], [-2.915, 0.778, 19.835], [-11.946, 3.615, 19.862], [-5.929, 0.762, 21.026], [-2.905, 3.624, 21.065], [-11.936, 0.78, 21.056], [-8.943, 3.602, 21.066], [-7.41, 2.176, 22.24], [-4.442, 5.033, 22.248], [-1.404, 2.197, 22.257], [-10.44, 5.03, 22.266], [-10.445, 2.19, 23.47], [-7.41, 5.005, 23.462], [-4.425, 2.198, 23.469], [-1.397, 5.046, 23.47]]}}, {"contact_face": "(10-11)", "contact_strains_percent": [3.3, -3.9], "area_angstrom2": 91.1, "formula": "Ga40Ge107Y27", "electron_barrier_eV": 0.46, "hole_barrier_eV": 0.2, "interface_energy_J_per_m2": 0.37, "rough_electron_barriers_at_the_semiconductors_upper_and_lower_faces_from_the_field_in_its_middle_eV": [0.27, 0.64], "depth_of_the_deepest_atom_whose_bonding_differs_from_the_bulks_angstrom": 4.1, "k_mesh": [4, 2, 1], "largest_force_eV_per_angstrom": 0.111, "relaxation_settled": true, "thickest_mixed_layer_angstrom": 2.3, "contact_atoms": 67, "contact_atoms_over_3.6_angstrom_from_the_semiconductors": 42, "structure_from_the_learned_potential": {"lattice_angstrom": [[8.027, 0.0, 0.0], [0.0, 11.351, 0.0], [-4.003, -1.563, 42.739]], "species": ["Ga", "Ga", "Ga", "Ga", "Y", "Y", "Y", "Y", "Ga", "Ga", "Ga", "Ga", "Ga", "Ga", "Ga", "Ga", "Y", "Y", "Y", "Y", "Ge", "Ge", "Ge", "Ge", "Ge", "Ge", "Ge", "Y", "Y", "Ge", "Ge", "Ge", "Ge", "Ge", "Ge", "Ge", "Ge", "Ge", "Ge", "Ge", "Ge", "Ge", "Ge", "Ge", "Ge", "Ge", "Ge", "Ge", "Ge", "Ge", "Ge", "Ge", "Ge", "Ge", "Ge", "Ge", "Ge", "Ge", "Ge", "Ge", "Ge", "Ge", "Ge", "Ge", "Ge", "Ge", "Ge", "Ge", "Ge", "Ge", "Ge", "Ge", "Ge", "Ge", "Ge", "Ge", "Ge", "Ge", "Ge", "Ge", "Ge", "Ge", "Ge", "Ge", "Ge", "Ge", "Ge", "Ge", "Ge", "Ge", "Ge", "Ge", "Ge", "Ge", "Ge", "Ge", "Ge", "Ge", "Ge", "Ge", "Ge", "Ge", "Ge", "Ge", "Ge", "Ge", "Ge", "Ge", "Ge", "Ge", "Ge", "Ge", "Ge", "Ge", "Ge", "Ge", "Ge", "Ge", "Ge", "Ge", "Ge", "Ge", "Ge", "Ge", "Ge", "Y", "Ge", "Ge", "Ge", "Ge", "Ga", "Ga", "Y", "Y", "Y", "Y", "Ga", "Ga", "Ga", "Ga", "Ga", "Ga", "Y", "Y", "Y", "Y", "Ga", "Ga", "Ga", "Ga", "Ga", "Ga", "Ga", "Ga", "Y", "Y", "Y", "Y", "Ga", "Ga", "Ga", "Ga", "Ga", "Ga", "Ga", "Ga", "Y", "Y", "Y", "Y", "Ga", "Ga", "Ga", "Ga"], "cartesian_positions_angstrom": [[8.035, 2.871, -19.603], [4.008, 2.928, -19.561], [6.022, 8.457, -19.436], [2.009, 8.496, -19.421], [6.028, 0.391, -19.103], [8.031, 6.078, -19.064], [4.012, 6.057, -19.019], [2.014, 0.354, -18.995], [6.048, 3.483, -18.478], [8.023, 9.38, -18.435], [4.022, 9.376, -18.424], [1.982, 3.415, -18.412], [1.873, 5.292, -16.902], [6.166, 5.259, -16.882], [4.564, 11.126, -16.658], [7.483, 11.06, -16.649], [5.982, 8.324, -16.378], [2.037, 8.409, -16.358], [4.036, 2.763, -16.267], [8.009, 2.705, -16.265], [4.015, 5.851, -15.947], [8.038, 6.319, -15.637], [8.026, 0.137, -14.248], [4.035, 0.152, -14.235], [4.0, 7.71, -14.287], [2.015, 1.711, -14.227], [6.028, 1.742, -14.16], [5.958, 5.604, -13.666], [2.07, 5.61, -13.667], [6.024, 8.402, -12.339], [2.012, 8.42, -12.336], [8.025, 9.922, -12.251], [4.027, 9.945, -12.191], [8.035, 4.295, -12.025], [4.012, 4.217, -11.997], [1.989, 2.773, -11.992], [6.046, 2.798, -11.953], [6.019, 7.151, -10.126], [2.012, 7.162, -10.125], [8.029, 11.278, -10.127], [4.019, 11.309, -10.104], [4.01, 5.697, -10.028], [8.034, 5.709, -10.016], [2.0, 1.364, -10.003], [6.035, 1.366, -9.987], [6.018, 8.504, -8.055], [2.013, 8.508, -8.052], [8.028, 9.925, -8.053], [4.016, 9.933, -8.049], [4.015, 4.267, -8.024], [8.031, 4.272, -8.022], [2.005, 2.837, -8.025], [6.026, 2.841, -8.018], [6.02, 7.095, -6.02], [6.02, 1.419, -6.02], [2.007, 7.095, -6.02], [2.007, 1.419, -6.02], [0.0, 0.0, -6.02], [0.0, 5.676, -6.02], [4.013, 0.0, -6.02], [4.013, 5.676, -6.02], [0.0, 9.932, -4.013], [0.0, 4.257, -4.013], [4.013, 9.932, -4.013], [4.013, 4.257, -4.013], [2.007, 2.838, -4.013], [2.007, 8.514, -4.013], [6.02, 2.838, -4.013], [6.02, 8.514, -4.013], [2.007, 1.419, -2.007], [2.007, 7.095, -2.007], [6.02, 1.419, -2.007], [6.02, 7.095, -2.007], [4.013, 5.676, -2.007], [4.013, 0.0, -2.007], [0.0, 5.676, -2.007], [0.0, 0.0, -2.007], [4.013, 4.257, 0.0], [4.013, 9.932, 0.0], [0.0, 4.257, 0.0], [0.0, 9.932, 0.0], [6.02, 8.514, 0.0], [6.02, 2.838, 0.0], [2.007, 8.514, 0.0], [2.007, 2.838, 0.0], [6.02, 7.095, 2.007], [6.02, 1.419, 2.007], [2.007, 7.095, 2.007], [2.007, 1.419, 2.007], [0.0, 0.0, 2.007], [0.0, 5.676, 2.007], [4.013, 0.0, 2.007], [4.013, 5.676, 2.007], [0.0, 9.932, 4.013], [0.0, 4.257, 4.013], [4.013, 9.932, 4.013], [4.013, 4.257, 4.013], [2.007, 2.838, 4.013], [2.007, 8.514, 4.013], [6.02, 2.838, 4.013], [6.02, 8.514, 4.013], [2.007, 1.419, 6.02], [2.007, 7.095, 6.02], [6.02, 1.419, 6.02], [6.02, 7.095, 6.02], [4.013, 5.676, 6.02], [4.013, 0.0, 6.02], [0.0, 5.676, 6.02], [0.0, 0.0, 6.02], [2.001, 8.558, 7.99], [6.014, 8.581, 7.988], [6.02, 2.798, 7.991], [3.976, 4.285, 8.049], [0.038, 4.286, 8.05], [2.007, 2.804, 8.063], [3.993, 9.948, 8.069], [8.036, 9.949, 8.072], [6.021, 1.216, 9.932], [6.018, 7.233, 10.03], [3.937, 5.782, 10.049], [0.074, 5.789, 10.05], [2.008, 7.28, 10.083], [2.011, 1.515, 10.132], [3.958, 11.244, 10.166], [0.06, 11.247, 10.168], [6.024, 4.006, 10.622], [6.02, 8.345, 12.321], [2.006, 8.347, 12.366], [4.013, 2.874, 12.463], [8.025, 2.874, 12.466], [4.021, 9.78, 12.525], [8.021, 9.781, 12.524], [6.019, 0.756, 12.794], [2.006, 0.74, 12.821], [4.024, 6.186, 12.957], [8.014, 6.186, 12.957], [2.006, 4.0, 13.234], [6.02, 3.903, 13.487], [4.021, 10.829, 14.945], [8.028, 10.829, 14.943], [2.013, 5.145, 15.349], [6.024, 5.218, 15.442], [6.025, 8.611, 15.5], [2.011, 8.623, 15.508], [0.013, 2.897, 15.576], [4.01, 2.894, 15.576], [2.011, 0.573, 15.821], [6.026, 0.579, 15.81], [0.03, 6.386, 15.92], [3.994, 6.39, 15.923], [4.017, 7.62, 17.98], [8.039, 7.615, 17.976], [6.029, 1.893, 17.887], [2.013, 1.892, 17.901], [6.03, 5.378, 18.352], [2.015, 5.357, 18.31], [0.004, 10.968, 18.157], [4.026, 10.964, 18.153], [6.032, 8.718, 18.616], [2.011, 8.724, 18.615], [8.031, 3.009, 18.63], [4.025, 3.007, 18.623], [4.026, 4.385, 20.607], [8.035, 4.381, 20.622], [6.041, 10.082, 20.604], [2.007, 10.131, 20.552], [6.03, 2.07, 20.969], [2.019, 2.077, 20.976], [0.015, 7.794, 21.044], [4.02, 7.797, 21.04], [6.03, 5.409, 21.433], [2.018, 5.404, 21.41], [8.033, -0.274, 21.415], [4.029, -0.298, 21.375]]}, "structure_relaxed_in_r2scan": {"lattice_angstrom": [[8.027, 0.0, 0.0], [0.0, 11.351, 0.0], [-4.007, -1.488, 42.738]], "species": ["Ga", "Ga", "Ga", "Ga", "Y", "Y", "Y", "Y", "Ga", "Ga", "Ga", "Ga", "Ga", "Ga", "Ga", "Ga", "Y", "Y", "Y", "Y", "Ge", "Ge", "Ge", "Ge", "Ge", "Ge", "Ge", "Y", "Y", "Ge", "Ge", "Ge", "Ge", "Ge", "Ge", "Ge", "Ge", "Ge", "Ge", "Ge", "Ge", "Ge", "Ge", "Ge", "Ge", "Ge", "Ge", "Ge", "Ge", "Ge", "Ge", "Ge", "Ge", "Ge", "Ge", "Ge", "Ge", "Ge", "Ge", "Ge", "Ge", "Ge", "Ge", "Ge", "Ge", "Ge", "Ge", "Ge", "Ge", "Ge", "Ge", "Ge", "Ge", "Ge", "Ge", "Ge", "Ge", "Ge", "Ge", "Ge", "Ge", "Ge", "Ge", "Ge", "Ge", "Ge", "Ge", "Ge", "Ge", "Ge", "Ge", "Ge", "Ge", "Ge", "Ge", "Ge", "Ge", "Ge", "Ge", "Ge", "Ge", "Ge", "Ge", "Ge", "Ge", "Ge", "Ge", "Ge", "Ge", "Ge", "Ge", "Ge", "Ge", "Ge", "Ge", "Ge", "Ge", "Ge", "Ge", "Ge", "Ge", "Ge", "Ge", "Ge", "Ge", "Y", "Ge", "Ge", "Ge", "Ge", "Ga", "Ga", "Y", "Y", "Y", "Y", "Ga", "Ga", "Ga", "Ga", "Ga", "Ga", "Y", "Y", "Y", "Y", "Ga", "Ga", "Ga", "Ga", "Ga", "Ga", "Ga", "Ga", "Y", "Y", "Y", "Y", "Ga", "Ga", "Ga", "Ga", "Ga", "Ga", "Ga", "Ga", "Y", "Y", "Y", "Y", "Ga", "Ga", "Ga", "Ga"], "cartesian_positions_angstrom": [[8.032, 2.827, -19.569], [4.003, 2.861, -19.525], [6.01, 8.454, -19.449], [2.008, 8.472, -19.442], [6.03, 0.327, -19.084], [8.024, 6.015, -19.015], [4.01, 6.002, -18.995], [1.994, 0.313, -18.969], [6.038, 3.48, -18.512], [8.028, 9.312, -18.412], [4.007, 9.355, -18.414], [1.984, 3.382, -18.418], [1.9, 5.187, -16.852], [6.123, 5.148, -16.816], [4.543, 11.101, -16.629], [7.519, 11.018, -16.638], [5.973, 8.295, -16.366], [2.051, 8.363, -16.344], [4.025, 2.791, -16.181], [8.004, 2.683, -16.235], [4.006, 5.894, -15.917], [8.032, 6.253, -15.707], [8.005, 0.106, -14.215], [4.047, 0.144, -14.184], [3.992, 7.702, -14.233], [2.001, 1.653, -14.198], [6.035, 1.717, -14.123], [5.96, 5.591, -13.618], [2.046, 5.616, -13.614], [6.058, 8.379, -12.336], [1.982, 8.402, -12.317], [8.022, 9.932, -12.19], [4.029, 9.915, -12.155], [8.03, 4.28, -11.983], [3.998, 4.18, -11.998], [1.973, 2.751, -11.989], [6.045, 2.791, -11.93], [6.012, 7.146, -10.112], [2.016, 7.157, -10.101], [8.028, 11.3, -10.096], [4.015, 11.314, -10.089], [4.007, 5.686, -10.048], [8.034, 5.711, -10.003], [1.998, 1.368, -9.984], [6.03, 1.366, -9.962], [6.017, 8.505, -8.047], [2.011, 8.515, -8.04], [8.025, 9.923, -8.044], [4.016, 9.931, -8.04], [4.012, 4.276, -8.031], [8.029, 4.268, -8.017], [2.011, 2.845, -8.021], [6.018, 2.85, -8.011], [6.02, 7.095, -6.02], [6.02, 1.419, -6.02], [2.007, 7.095, -6.02], [2.007, 1.419, -6.02], [0.0, 0.0, -6.02], [0.0, 5.676, -6.02], [4.013, 0.0, -6.02], [4.013, 5.676, -6.02], [0.0, 9.932, -4.013], [0.0, 4.257, -4.013], [4.013, 9.932, -4.013], [4.013, 4.257, -4.013], [2.007, 2.838, -4.013], [2.007, 8.514, -4.013], [6.02, 2.838, -4.013], [6.02, 8.514, -4.013], [2.007, 1.419, -2.007], [2.007, 7.095, -2.007], [6.02, 1.419, -2.007], [6.02, 7.095, -2.007], [4.013, 5.676, -2.007], [4.013, 0.0, -2.007], [0.0, 5.676, -2.007], [0.0, 0.0, -2.007], [4.013, 4.257, 0.0], [4.013, 9.932, 0.0], [0.0, 4.257, 0.0], [0.0, 9.932, 0.0], [6.02, 8.514, 0.0], [6.02, 2.838, 0.0], [2.007, 8.514, 0.0], [2.007, 2.838, 0.0], [6.02, 7.095, 2.007], [6.02, 1.419, 2.007], [2.007, 7.095, 2.007], [2.007, 1.419, 2.007], [0.0, 0.0, 2.007], [0.0, 5.676, 2.007], [4.013, 0.0, 2.007], [4.013, 5.676, 2.007], [0.0, 9.932, 4.013], [0.0, 4.257, 4.013], [4.013, 9.932, 4.013], [4.013, 4.257, 4.013], [2.007, 2.838, 4.013], [2.007, 8.514, 4.013], [6.02, 2.838, 4.013], [6.02, 8.514, 4.013], [2.007, 1.419, 6.02], [2.007, 7.095, 6.02], [6.02, 1.419, 6.02], [6.02, 7.095, 6.02], [4.013, 5.676, 6.02], [4.013, 0.0, 6.02], [0.0, 5.676, 6.02], [0.0, 0.0, 6.02], [2.008, 8.57, 7.98], [6.022, 8.58, 7.987], [6.02, 2.803, 7.983], [3.974, 4.288, 8.038], [0.039, 4.286, 8.037], [2.008, 2.804, 8.06], [4.007, 9.958, 8.07], [8.035, 9.959, 8.07], [6.02, 1.228, 9.928], [6.022, 7.196, 9.993], [3.928, 5.777, 10.024], [0.088, 5.775, 10.023], [2.008, 7.281, 10.073], [2.006, 1.518, 10.13], [3.959, 11.258, 10.173], [0.054, 11.259, 10.171], [6.021, 4.031, 10.585], [6.021, 8.276, 12.301], [2.007, 8.327, 12.367], [3.997, 2.837, 12.404], [8.046, 2.837, 12.407], [4.035, 9.723, 12.5], [8.007, 9.726, 12.497], [6.02, 0.734, 12.784], [2.009, 0.674, 12.83], [4.012, 6.129, 12.936], [8.03, 6.131, 12.932], [2.009, 3.886, 13.29], [6.02, 3.805, 13.46], [4.021, 10.814, 14.912], [8.024, 10.814, 14.913], [2.014, 5.139, 15.333], [6.02, 5.186, 15.385], [6.024, 8.596, 15.499], [2.01, 8.597, 15.528], [0.02, 2.87, 15.557], [3.999, 2.863, 15.558], [2.01, 0.459, 15.872], [6.022, 0.457, 15.874], [0.017, 6.315, 15.934], [4.003, 6.332, 15.934], [4.013, 7.683, 17.924], [8.032, 7.687, 17.906], [6.022, 2.051, 17.754], [2.01, 2.022, 17.783], [6.026, 5.359, 18.323], [2.008, 5.365, 18.315], [-0.001, 10.997, 18.204], [4.019, 10.999, 18.206], [6.027, 8.654, 18.702], [2.006, 8.668, 18.695], [8.03, 2.875, 18.743], [4.016, 2.877, 18.746], [4.019, 4.521, 20.537], [8.028, 4.508, 20.546], [6.033, 10.234, 20.505], [2.003, 10.248, 20.495], [6.022, 2.09, 20.992], [2.012, 2.088, 20.99], [0.008, 7.812, 21.047], [4.013, 7.813, 21.044], [6.025, 5.36, 21.492], [2.007, 5.357, 21.486], [8.022, -0.333, 21.507], [4.027, -0.363, 21.477]]}}, {"contact_face": "(11-21)", "contact_strains_percent": [6.1, -3.9], "area_angstrom2": 68.3, "formula": "Ga22Ge82Y16", "electron_barrier_eV": 0.36, "hole_barrier_eV": 0.29, "interface_energy_J_per_m2": 0.3, "rough_electron_barriers_at_the_semiconductors_upper_and_lower_faces_from_the_field_in_its_middle_eV": [0.26, 0.45], "k_mesh": [4, 4, 1], "largest_force_eV_per_angstrom": 0.078, "relaxation_settled": true, "thickest_mixed_layer_angstrom": 2.6, "contact_atoms": 38, "contact_atoms_over_3.6_angstrom_from_the_semiconductors": 18, "structure_from_the_learned_potential": {"lattice_angstrom": [[4.013, 5.676, 0.0], [-8.027, 5.676, 0.0], [2.317, 1.59, 39.155]], "species": ["Ga", "Ga", "Ga", "Ga", "Y", "Y", "Ge", "Ga", "Ga", "Ga", "Y", "Y", "Ge", "Ge", "Ge", "Ge", "Y", "Ge", "Ge", "Ge", "Ge", "Ge", "Ge", "Ge", "Ge", "Ge", "Ge", "Ge", "Ge", "Ge", "Ge", "Ge", "Ge", "Ge", "Ge", "Ge", "Ge", "Ge", "Ge", "Ge", "Ge", "Ge", "Ge", "Ge", "Ge", "Ge", "Ge", "Ge", "Ge", "Ge", "Ge", "Ge", "Ge", "Ge", "Ge", "Ge", "Ge", "Ge", "Ge", "Ge", "Ge", "Ge", "Ge", "Ge", "Ge", "Ge", "Ge", "Ge", "Ge", "Ge", "Ge", "Ge", "Ge", "Ge", "Ge", "Ge", "Ge", "Ge", "Ge", "Ge", "Ge", "Ge", "Ge", "Ge", "Ge", "Ge", "Ge", "Ge", "Ge", "Y", "Ge", "Ge", "Ge", "Ge", "Y", "Y", "Ge", "Ga", "Ga", "Ga", "Y", "Y", "Ga", "Ga", "Ga", "Ga", "Y", "Y", "Ga", "Ga", "Ga", "Ga", "Y", "Y", "Ga", "Ga", "Ga", "Ga", "Y", "Y"], "cartesian_positions_angstrom": [[3.33, 5.839, -15.814], [-2.725, 5.836, -15.756], [1.625, 4.166, -15.672], [-4.368, 4.086, -15.596], [-1.124, 3.254, -14.907], [-3.24, 8.981, -14.784], [-6.039, 8.057, -14.003], [0.229, 8.05, -13.962], [-1.752, 6.658, -13.653], [0.45, 0.465, -13.657], [1.64, 5.604, -12.979], [-4.59, 5.545, -12.978], [-1.098, 4.772, -12.323], [-2.475, 8.925, -11.832], [-5.021, 8.841, -11.814], [-2.979, 3.224, -11.755], [0.178, 2.417, -11.49], [-3.71, 10.97, -10.476], [1.852, 7.081, -10.177], [-0.183, 5.69, -10.102], [-3.859, 5.529, -10.083], [-5.747, 7.026, -9.966], [-2.099, 7.244, -9.985], [-3.991, 10.05, -8.109], [-2.055, 2.767, -8.065], [-0.033, 4.222, -8.073], [2.058, 2.879, -8.024], [-4.01, 4.25, -8.009], [-2.037, 8.57, -7.954], [-2.007, 7.095, -6.02], [-6.02, 7.095, -6.02], [2.007, 7.095, -6.02], [-4.013, 5.676, -6.02], [-8.027, 5.676, -6.02], [0.0, 5.676, -6.02], [-4.013, 4.257, -4.013], [-4.013, 9.932, -4.013], [0.0, 4.257, -4.013], [-2.007, 8.514, -4.013], [-6.02, 8.514, -4.013], [-2.007, 2.838, -4.013], [-2.007, 7.095, -2.007], [-6.02, 7.095, -2.007], [2.007, 7.095, -2.007], [-4.013, 5.676, -2.007], [-8.027, 5.676, -2.007], [0.0, 5.676, -2.007], [-4.013, 4.257, 0.0], [-4.013, 9.932, 0.0], [0.0, 4.257, 0.0], [-2.007, 8.514, 0.0], [-6.02, 8.514, 0.0], [-2.007, 2.838, 0.0], [-2.007, 7.095, 2.007], [-6.02, 7.095, 2.007], [2.007, 7.095, 2.007], [-4.013, 5.676, 2.007], [-8.027, 5.676, 2.007], [0.0, 5.676, 2.007], [-4.013, 4.257, 4.013], [-4.013, 9.932, 4.013], [0.0, 4.257, 4.013], [-2.007, 8.514, 4.013], [-6.02, 8.514, 4.013], [-2.007, 2.838, 4.013], [-2.007, 7.095, 6.02], [-6.02, 7.095, 6.02], [2.007, 7.095, 6.02], [-4.013, 5.676, 6.02], [-8.027, 5.676, 6.02], [0.0, 5.676, 6.02], [-2.022, 2.845, 7.994], [1.996, 2.854, 8.015], [-4.004, 9.918, 8.021], [-4.0, 4.279, 8.053], [-0.026, 4.271, 8.052], [-1.98, 8.5, 8.079], [1.959, 7.09, 9.964], [-6.006, 7.058, 9.972], [3.981, 5.706, 9.983], [-3.99, 5.683, 10.095], [-0.003, 5.615, 10.137], [-1.988, 7.132, 10.161], [-2.08, 2.845, 11.934], [-5.918, 8.402, 11.998], [-4.054, 10.017, 12.016], [0.136, 4.053, 12.134], [-1.974, 8.719, 12.203], [-3.955, 4.473, 12.248], [-1.53, 5.863, 13.331], [1.405, 6.93, 13.679], [3.705, 5.856, 13.97], [-6.113, 6.967, 13.982], [-2.509, 8.116, 14.61], [1.23, 4.53, 15.185], [-4.617, 4.779, 15.249], [-1.641, 4.145, 15.808], [-3.779, 9.878, 15.845], [0.775, 7.88, 15.936], [-5.261, 7.905, 16.111], [-0.013, 1.409, 16.936], [-1.907, 6.972, 17.13], [1.229, 6.243, 17.721], [-4.798, 6.262, 17.829], [-2.452, 10.216, 17.904], [-0.405, 4.483, 17.93], [-5.225, 9.34, 18.778], [-3.213, 3.646, 18.745], [-3.615, 6.789, 19.84], [2.365, 6.774, 19.786], [-2.035, 8.57, 19.651], [-0.018, 2.82, 19.623], [-0.429, 5.976, 20.655], [-6.437, 5.96, 20.643], [1.161, 3.386, 21.619], [-0.854, 9.087, 21.676], [2.812, 5.1, 21.465], [-3.213, 5.115, 21.522], [-3.63, 8.233, 22.514], [-1.655, 2.588, 22.501]]}, "structure_relaxed_in_r2scan": {"lattice_angstrom": [[4.013, 5.676, 0.0], [-8.027, 5.676, 0.0], [2.389, 1.534, 39.135]], "species": ["Ga", "Ga", "Ga", "Ga", "Y", "Y", "Ge", "Ga", "Ga", "Ga", "Y", "Y", "Ge", "Ge", "Ge", "Ge", "Y", "Ge", "Ge", "Ge", "Ge", "Ge", "Ge", "Ge", "Ge", "Ge", "Ge", "Ge", "Ge", "Ge", "Ge", "Ge", "Ge", "Ge", "Ge", "Ge", "Ge", "Ge", "Ge", "Ge", "Ge", "Ge", "Ge", "Ge", "Ge", "Ge", "Ge", "Ge", "Ge", "Ge", "Ge", "Ge", "Ge", "Ge", "Ge", "Ge", "Ge", "Ge", "Ge", "Ge", "Ge", "Ge", "Ge", "Ge", "Ge", "Ge", "Ge", "Ge", "Ge", "Ge", "Ge", "Ge", "Ge", "Ge", "Ge", "Ge", "Ge", "Ge", "Ge", "Ge", "Ge", "Ge", "Ge", "Ge", "Ge", "Ge", "Ge", "Ge", "Ge", "Y", "Ge", "Ge", "Ge", "Ge", "Y", "Y", "Ge", "Ga", "Ga", "Ga", "Y", "Y", "Ga", "Ga", "Ga", "Ga", "Y", "Y", "Ga", "Ga", "Ga", "Ga", "Y", "Y", "Ga", "Ga", "Ga", "Ga", "Y", "Y"], "cartesian_positions_angstrom": [[3.24, 5.896, -15.782], [-2.728, 5.84, -15.746], [1.62, 4.161, -15.669], [-4.355, 4.076, -15.588], [-1.126, 3.255, -14.851], [-3.238, 8.98, -14.774], [-6.018, 8.076, -13.981], [0.242, 8.032, -13.952], [-1.743, 6.642, -13.62], [0.488, 0.46, -13.702], [1.677, 5.592, -12.933], [-4.619, 5.548, -12.93], [-1.064, 4.761, -12.278], [-2.482, 8.838, -11.82], [-5.018, 8.814, -11.744], [-2.933, 3.193, -11.738], [0.189, 2.377, -11.491], [-3.699, 10.957, -10.52], [1.848, 7.099, -10.128], [-0.194, 5.7, -10.072], [-3.901, 5.515, -10.057], [-5.751, 7.049, -9.923], [-2.124, 7.207, -9.959], [-3.987, 10.064, -8.126], [-2.049, 2.787, -8.035], [-0.025, 4.222, -8.067], [2.068, 2.895, -8.007], [-4.017, 4.241, -7.999], [-2.045, 8.566, -7.955], [-2.007, 7.095, -6.02], [-6.02, 7.095, -6.02], [2.007, 7.095, -6.02], [-4.013, 5.676, -6.02], [-8.027, 5.676, -6.02], [0.0, 5.676, -6.02], [-4.013, 4.257, -4.013], [-4.013, 9.932, -4.013], [0.0, 4.257, -4.013], [-2.007, 8.514, -4.013], [-6.02, 8.514, -4.013], [-2.007, 2.838, -4.013], [-2.007, 7.095, -2.007], [-6.02, 7.095, -2.007], [2.007, 7.095, -2.007], [-4.013, 5.676, -2.007], [-8.027, 5.676, -2.007], [0.0, 5.676, -2.007], [-4.013, 4.257, 0.0], [-4.013, 9.932, 0.0], [0.0, 4.257, 0.0], [-2.007, 8.514, 0.0], [-6.02, 8.514, 0.0], [-2.007, 2.838, 0.0], [-2.007, 7.095, 2.007], [-6.02, 7.095, 2.007], [2.007, 7.095, 2.007], [-4.013, 5.676, 2.007], [-8.027, 5.676, 2.007], [0.0, 5.676, 2.007], [-4.013, 4.257, 4.013], [-4.013, 9.932, 4.013], [0.0, 4.257, 4.013], [-2.007, 8.514, 4.013], [-6.02, 8.514, 4.013], [-2.007, 2.838, 4.013], [-2.007, 7.095, 6.02], [-6.02, 7.095, 6.02], [2.007, 7.095, 6.02], [-4.013, 5.676, 6.02], [-8.027, 5.676, 6.02], [0.0, 5.676, 6.02], [-2.024, 2.832, 7.995], [1.996, 2.849, 8.017], [-4.01, 9.928, 8.021], [-3.992, 4.274, 8.04], [-0.031, 4.263, 8.055], [-1.985, 8.521, 8.06], [1.953, 7.092, 9.974], [-6.005, 7.054, 9.97], [3.972, 5.713, 9.978], [-3.998, 5.666, 10.076], [-0.006, 5.603, 10.147], [-2.0, 7.128, 10.131], [-2.066, 2.842, 11.931], [-5.916, 8.406, 11.985], [-4.073, 10.048, 12.014], [0.135, 4.044, 12.152], [-2.014, 8.728, 12.178], [-3.982, 4.444, 12.218], [-1.59, 5.84, 13.225], [1.359, 6.939, 13.677], [3.697, 5.882, 13.964], [-6.128, 6.993, 13.97], [-2.414, 8.156, 14.607], [1.218, 4.511, 15.109], [-4.644, 4.828, 15.213], [-1.68, 4.206, 15.789], [-3.772, 9.895, 15.828], [0.8, 7.889, 15.924], [-5.213, 7.914, 16.073], [-0.023, 1.423, 16.88], [-1.931, 6.964, 17.106], [1.209, 6.28, 17.734], [-4.834, 6.293, 17.836], [-2.466, 10.238, 17.894], [-0.358, 4.478, 17.871], [-5.233, 9.348, 18.757], [-3.175, 3.672, 18.737], [-3.553, 6.758, 19.806], [2.409, 6.76, 19.767], [-2.036, 8.594, 19.642], [-0.057, 2.869, 19.624], [-0.413, 5.968, 20.62], [-6.425, 5.96, 20.621], [1.256, 3.32, 21.556], [-0.8, 9.04, 21.66], [2.81, 5.11, 21.48], [-3.222, 5.124, 21.54], [-3.599, 8.193, 22.507], [-1.618, 2.572, 22.469]]}}, {"contact_face": "(10-11)", "contact_strains_percent": [3.1, -3.7], "area_angstrom2": 91.1, "formula": "Ga40Ge104Y27", "electron_barrier_eV": 0.43, "hole_barrier_eV": 0.23, "interface_energy_J_per_m2": 0.47, "rough_electron_barriers_at_the_semiconductors_upper_and_lower_faces_from_the_field_in_its_middle_eV": [0.57, 0.29], "k_mesh": [4, 2, 1], "largest_force_eV_per_angstrom": 0.056, "relaxation_settled": true, "thickest_mixed_layer_angstrom": 2.1, "contact_atoms": 67, "contact_atoms_over_3.6_angstrom_from_the_semiconductors": 41, "structure_from_the_learned_potential": {"lattice_angstrom": [[-8.027, 0.0, 0.0], [-4.013, -11.351, 0.0], [-2.443, 4.365, 41.631]], "species": ["Y", "Y", "Y", "Y", "Ga", "Ga", "Ga", "Ga", "Ga", "Ga", "Ga", "Y", "Y", "Y", "Y", "Ga", "Ge", "Ge", "Ge", "Ge", "Y", "Ge", "Ge", "Ge", "Ge", "Ge", "Ge", "Ge", "Ge", "Ge", "Ge", "Ge", "Ge", "Ge", "Ge", "Ge", "Ge", "Ge", "Ge", "Ge", "Ge", "Ge", "Ge", "Ge", "Ge", "Ge", "Ge", "Ge", "Ge", "Ge", "Ge", "Ge", "Ge", "Ge", "Ge", "Ge", "Ge", "Ge", "Ge", "Ge", "Ge", "Ge", "Ge", "Ge", "Ge", "Ge", "Ge", "Ge", "Ge", "Ge", "Ge", "Ge", "Ge", "Ge", "Ge", "Ge", "Ge", "Ge", "Ge", "Ge", "Ge", "Ge", "Ge", "Ge", "Ge", "Ge", "Ge", "Ge", "Ge", "Ge", "Ge", "Ge", "Ge", "Ge", "Ge", "Ge", "Ge", "Ge", "Ge", "Ge", "Ge", "Ge", "Ge", "Ge", "Ge", "Ge", "Ge", "Ge", "Ge", "Ge", "Ge", "Ge", "Ge", "Ge", "Ge", "Ge", "Y", "Y", "Ge", "Ge", "Ge", "Ge", "Ge", "Y", "Ga", "Y", "Y", "Y", "Ga", "Ga", "Ga", "Ga", "Ga", "Ga", "Ga", "Y", "Y", "Y", "Y", "Ga", "Ga", "Ga", "Ga", "Ga", "Ga", "Ga", "Ga", "Y", "Y", "Y", "Y", "Ga", "Ga", "Ga", "Ga", "Ga", "Ga", "Ga", "Ga", "Y", "Y", "Y", "Y", "Ga", "Ga", "Ga", "Ga", "Ga", "Ga", "Ga", "Ga"], "cartesian_positions_angstrom": [[-5.661, -9.355, -17.643], [-2.697, -6.535, -17.626], [-4.636, -0.873, -17.581], [-7.648, -3.668, -17.601], [-8.71, -8.888, -17.184], [-5.666, -6.102, -17.221], [-7.717, -0.365, -17.03], [-2.517, -3.322, -16.957], [-4.718, -7.402, -15.454], [-7.621, -10.075, -15.407], [-6.726, -1.782, -15.332], [-7.772, -6.928, -14.965], [-10.689, -9.699, -14.928], [-1.678, -1.083, -14.862], [-4.616, -4.015, -14.9], [-1.709, -4.222, -14.657], [-4.641, -0.801, -14.469], [-2.693, -6.524, -14.376], [-7.312, -4.091, -14.354], [-5.499, -9.471, -14.204], [-7.91, -10.088, -12.456], [-8.045, -1.237, -12.363], [-1.966, -2.957, -12.302], [-6.281, -2.988, -12.181], [-4.119, -1.725, -12.149], [-8.137, -6.954, -12.137], [-10.172, -8.601, -12.1], [-3.822, -6.836, -12.074], [-5.889, -8.157, -12.028], [-8.023, -0.064, -10.137], [-1.943, -4.187, -10.111], [-5.946, -9.901, -10.075], [-6.08, -4.274, -10.079], [-10.058, -9.966, -10.01], [-8.051, -5.723, -10.035], [-3.97, -5.545, -10.009], [-4.012, -0.098, -9.99], [-8.029, -1.388, -8.057], [-1.968, -2.838, -8.047], [-6.054, -2.853, -8.056], [-6.02, -8.507, -8.04], [-10.036, -8.524, -8.021], [-4.002, -7.071, -8.052], [-8.041, -7.104, -8.016], [-4.008, -1.479, -7.99], [-10.033, -9.932, -6.02], [-6.02, -9.932, -6.02], [-6.02, -4.257, -6.02], [-2.007, -4.257, -6.02], [-8.027, -5.676, -6.02], [-4.013, -5.676, -6.02], [-8.027, -11.351, -6.02], [-4.013, -11.351, -6.02], [-8.027, -7.095, -4.013], [-4.013, -7.095, -4.013], [-4.013, -1.419, -4.013], [-8.027, -1.419, -4.013], [-6.02, -2.838, -4.013], [-2.007, -2.838, -4.013], [-6.02, -8.514, -4.013], [-10.033, -8.514, -4.013], [-6.02, -4.257, -2.007], [-2.007, -4.257, -2.007], [-6.02, -9.932, -2.007], [-10.033, -9.932, -2.007], [-8.027, -11.351, -2.007], [-4.013, -11.351, -2.007], [-4.013, -5.676, -2.007], [-8.027, -5.676, -2.007], [-4.013, -1.419, 0.0], [-8.027, -1.419, 0.0], [-4.013, -7.095, 0.0], [-8.027, -7.095, 0.0], [-6.02, -8.514, 0.0], [-10.033, -8.514, 0.0], [-2.007, -2.838, 0.0], [-6.02, -2.838, 0.0], [-6.02, -9.932, 2.007], [-10.033, -9.932, 2.007], [-2.007, -4.257, 2.007], [-6.02, -4.257, 2.007], [-4.013, -5.676, 2.007], [-8.027, -5.676, 2.007], [-4.013, -11.351, 2.007], [-8.027, -11.351, 2.007], [-4.013, -7.095, 4.013], [-8.027, -7.095, 4.013], [-8.027, -1.419, 4.013], [-4.013, -1.419, 4.013], [-2.007, -2.838, 4.013], [-6.02, -2.838, 4.013], [-10.033, -8.514, 4.013], [-6.02, -8.514, 4.013], [-2.007, -4.257, 6.02], [-6.02, -4.257, 6.02], [-10.033, -9.932, 6.02], [-6.02, -9.932, 6.02], [-4.013, -11.351, 6.02], [-8.027, -11.351, 6.02], [-8.027, -5.676, 6.02], [-4.013, -5.676, 6.02], [-7.952, -7.118, 7.935], [-4.038, -7.135, 7.99], [-3.98, -1.392, 8.036], [-10.013, -8.49, 8.037], [-6.064, -8.643, 8.065], [-2.015, -2.934, 8.117], [-8.094, -1.427, 8.15], [-6.01, -2.876, 8.141], [-7.551, -10.939, 9.742], [-7.806, -5.812, 10.013], [-3.903, -5.76, 10.072], [-9.848, -9.645, 10.223], [-1.813, -4.398, 10.222], [-0.859, -0.536, 10.394], [-5.853, -4.241, 10.316], [-4.99, -9.021, 10.651], [-6.007, -1.236, 10.891], [-3.155, -1.494, 11.347], [-8.151, -8.053, 11.224], [-6.989, -9.595, 12.81], [-4.086, -6.699, 12.444], [-9.109, -3.881, 12.638], [-4.011, -3.662, 13.05], [-6.958, -2.829, 13.389], [-1.035, -0.716, 13.255], [-7.004, -6.289, 13.21], [-10.002, -9.089, 13.227], [-4.365, -0.309, 13.393], [-10.046, -5.966, 13.564], [-5.026, -8.587, 13.769], [-6.084, -4.25, 15.247], [-3.153, -1.387, 15.318], [-3.935, -10.063, 15.326], [-9.045, -7.15, 15.405], [-6.105, -1.06, 15.82], [-9.1, -3.8, 15.788], [-7.059, -9.515, 15.868], [-4.048, -6.637, 15.899], [-4.106, -3.381, 16.329], [-1.156, -0.521, 16.393], [-7.116, -6.138, 16.402], [-10.12, -9.03, 16.455], [-9.0, -10.442, 18.034], [-8.033, -1.904, 18.011], [-3.011, -4.725, 18.026], [-5.992, -7.58, 18.009], [-4.074, -9.904, 18.578], [-3.086, -1.403, 18.57], [-6.09, -4.208, 18.55], [-9.087, -7.046, 18.584], [-6.165, -0.88, 19.127], [-9.171, -3.709, 19.144], [-4.163, -6.531, 19.174], [-7.162, -9.372, 19.16], [-11.025, -7.969, 20.738], [-6.0, -10.784, 20.751], [-5.048, -2.276, 20.748], [-8.03, -5.13, 20.74], [-6.093, -7.484, 21.334], [-9.08, -10.294, 21.35], [-8.094, -1.765, 21.306], [-3.075, -4.605, 21.3], [-4.114, -9.791, 21.874], [-3.144, -1.275, 21.783], [-6.162, -4.114, 21.842], [-9.173, -6.942, 21.88], [-5.041, -5.529, 23.457], [-8.073, -8.332, 23.545], [-7.029, 0.286, 23.637], [-2.138, -2.53, 23.54]]}, "structure_relaxed_in_r2scan": {"lattice_angstrom": [[-8.027, 0.0, 0.0], [-4.013, -11.351, 0.0], [-2.315, 4.22, 41.552]], "species": ["Y", "Y", "Y", "Y", "Ga", "Ga", "Ga", "Ga", "Ga", "Ga", "Ga", "Y", "Y", "Y", "Y", "Ga", "Ge", "Ge", "Ge", "Ge", "Y", "Ge", "Ge", "Ge", "Ge", "Ge", "Ge", "Ge", "Ge", "Ge", "Ge", "Ge", "Ge", "Ge", "Ge", "Ge", "Ge", "Ge", "Ge", "Ge", "Ge", "Ge", "Ge", "Ge", "Ge", "Ge", "Ge", "Ge", "Ge", "Ge", "Ge", "Ge", "Ge", "Ge", "Ge", "Ge", "Ge", "Ge", "Ge", "Ge", "Ge", "Ge", "Ge", "Ge", "Ge", "Ge", "Ge", "Ge", "Ge", "Ge", "Ge", "Ge", "Ge", "Ge", "Ge", "Ge", "Ge", "Ge", "Ge", "Ge", "Ge", "Ge", "Ge", "Ge", "Ge", "Ge", "Ge", "Ge", "Ge", "Ge", "Ge", "Ge", "Ge", "Ge", "Ge", "Ge", "Ge", "Ge", "Ge", "Ge", "Ge", "Ge", "Ge", "Ge", "Ge", "Ge", "Ge", "Ge", "Ge", "Ge", "Ge", "Ge", "Ge", "Ge", "Ge", "Ge", "Y", "Y", "Ge", "Ge", "Ge", "Ge", "Ge", "Y", "Ga", "Y", "Y", "Y", "Ga", "Ga", "Ga", "Ga", "Ga", "Ga", "Ga", "Y", "Y", "Y", "Y", "Ga", "Ga", "Ga", "Ga", "Ga", "Ga", "Ga", "Ga", "Y", "Y", "Y", "Y", "Ga", "Ga", "Ga", "Ga", "Ga", "Ga", "Ga", "Ga", "Y", "Y", "Y", "Y", "Ga", "Ga", "Ga", "Ga", "Ga", "Ga", "Ga", "Ga"], "cartesian_positions_angstrom": [[-5.698, -9.282, -17.604], [-2.726, -6.464, -17.567], [-4.664, -0.774, -17.577], [-7.673, -3.599, -17.52], [-8.641, -8.919, -17.258], [-5.643, -6.083, -17.235], [-7.639, -0.405, -17.111], [-2.512, -3.305, -17.002], [-4.747, -7.303, -15.372], [-7.683, -9.995, -15.332], [-6.764, -1.638, -15.233], [-7.751, -6.895, -14.937], [-10.67, -9.69, -14.875], [-1.701, -1.062, -14.843], [-4.616, -4.029, -14.808], [-1.7, -4.198, -14.712], [-4.599, -0.82, -14.474], [-2.634, -6.531, -14.362], [-7.311, -4.018, -14.37], [-5.507, -9.464, -14.251], [-7.893, -10.096, -12.443], [-8.059, -1.197, -12.32], [-1.991, -2.925, -12.296], [-6.337, -2.973, -12.134], [-4.165, -1.712, -12.148], [-8.139, -6.959, -12.11], [-10.141, -8.605, -12.034], [-3.788, -6.857, -12.086], [-5.886, -8.163, -12.05], [-8.038, -0.052, -10.108], [-1.952, -4.192, -10.106], [-5.946, -9.877, -10.05], [-6.088, -4.282, -10.058], [-10.055, -9.974, -9.975], [-8.057, -5.729, -10.019], [-3.981, -5.558, -10.02], [-4.0, -0.06, -9.955], [-8.03, -1.389, -8.044], [-1.966, -2.841, -8.046], [-6.053, -2.85, -8.051], [-6.029, -8.494, -8.029], [-10.048, -8.523, -8.012], [-4.012, -7.069, -8.05], [-8.056, -7.104, -8.007], [-4.002, -1.485, -7.985], [-10.033, -9.932, -6.02], [-6.02, -9.932, -6.02], [-6.02, -4.257, -6.02], [-2.007, -4.257, -6.02], [-8.027, -5.676, -6.02], [-4.013, -5.676, -6.02], [-8.027, -11.351, -6.02], [-4.013, -11.351, -6.02], [-8.027, -7.095, -4.013], [-4.013, -7.095, -4.013], [-4.013, -1.419, -4.013], [-8.027, -1.419, -4.013], [-6.02, -2.838, -4.013], [-2.007, -2.838, -4.013], [-6.02, -8.514, -4.013], [-10.033, -8.514, -4.013], [-6.02, -4.257, -2.007], [-2.007, -4.257, -2.007], [-6.02, -9.932, -2.007], [-10.033, -9.932, -2.007], [-8.027, -11.351, -2.007], [-4.013, -11.351, -2.007], [-4.013, -5.676, -2.007], [-8.027, -5.676, -2.007], [-4.013, -1.419, 0.0], [-8.027, -1.419, 0.0], [-4.013, -7.095, 0.0], [-8.027, -7.095, 0.0], [-6.02, -8.514, 0.0], [-10.033, -8.514, 0.0], [-2.007, -2.838, 0.0], [-6.02, -2.838, 0.0], [-6.02, -9.932, 2.007], [-10.033, -9.932, 2.007], [-2.007, -4.257, 2.007], [-6.02, -4.257, 2.007], [-4.013, -5.676, 2.007], [-8.027, -5.676, 2.007], [-4.013, -11.351, 2.007], [-8.027, -11.351, 2.007], [-4.013, -7.095, 4.013], [-8.027, -7.095, 4.013], [-8.027, -1.419, 4.013], [-4.013, -1.419, 4.013], [-2.007, -2.838, 4.013], [-6.02, -2.838, 4.013], [-10.033, -8.514, 4.013], [-6.02, -8.514, 4.013], [-2.007, -4.257, 6.02], [-6.02, -4.257, 6.02], [-10.033, -9.932, 6.02], [-6.02, -9.932, 6.02], [-4.013, -11.351, 6.02], [-8.027, -11.351, 6.02], [-8.027, -5.676, 6.02], [-4.013, -5.676, 6.02], [-7.946, -7.142, 7.9], [-4.02, -7.14, 7.979], [-4.019, -1.357, 8.073], [-10.006, -8.502, 8.023], [-6.043, -8.625, 8.037], [-2.043, -2.904, 8.113], [-8.097, -1.427, 8.156], [-6.031, -2.894, 8.129], [-7.635, -10.858, 9.758], [-7.819, -5.794, 9.927], [-3.905, -5.763, 10.059], [-9.913, -9.644, 10.213], [-1.82, -4.377, 10.192], [-0.753, -0.52, 10.409], [-5.845, -4.251, 10.321], [-5.044, -9.042, 10.612], [-5.99, -1.27, 10.938], [-3.143, -1.45, 11.289], [-8.325, -7.929, 11.25], [-7.055, -9.504, 12.75], [-4.121, -6.681, 12.461], [-9.142, -3.834, 12.614], [-4.005, -3.643, 13.005], [-6.964, -2.878, 13.379], [-1.032, -0.714, 13.236], [-6.996, -6.25, 13.176], [-10.042, -9.093, 13.226], [-4.324, -0.29, 13.345], [-9.985, -6.024, 13.417], [-5.032, -8.621, 13.69], [-6.146, -4.199, 15.304], [-3.192, -1.332, 15.358], [-4.017, -10.0, 15.373], [-9.125, -7.047, 15.444], [-6.108, -1.058, 15.77], [-9.096, -3.819, 15.76], [-7.061, -9.5, 15.839], [-4.039, -6.646, 15.838], [-4.024, -3.476, 16.165], [-1.081, -0.624, 16.273], [-7.02, -6.264, 16.258], [-10.048, -9.103, 16.328], [-9.064, -10.349, 18.122], [-8.104, -1.807, 18.118], [-3.093, -4.628, 18.096], [-6.066, -7.49, 18.116], [-4.033, -9.942, 18.569], [-3.06, -1.428, 18.52], [-6.049, -4.238, 18.524], [-9.044, -7.078, 18.555], [-6.027, -1.027, 18.966], [-9.025, -3.875, 18.947], [-4.001, -6.689, 18.983], [-7.007, -9.532, 19.002], [-11.068, -7.902, 20.841], [-6.049, -10.711, 20.886], [-5.076, -2.208, 20.836], [-8.07, -5.063, 20.814], [-6.02, -7.502, 21.273], [-9.016, -10.352, 21.316], [-8.036, -1.813, 21.255], [-3.016, -4.651, 21.246], [-3.934, -9.968, 21.718], [-2.972, -1.453, 21.64], [-5.996, -4.277, 21.678], [-8.994, -7.112, 21.723], [-5.056, -5.458, 23.57], [-8.053, -8.303, 23.618], [-7.014, 0.291, 23.702], [-2.096, -2.536, 23.596]]}}], "notes_on_the_results": {"notes": ["at electron barriers under 0.28 eV the Fermi level is inside r²SCAN's own conduction band, whose electrons may hold the barrier up", "at hole barriers under 0.02 eV the Fermi level is inside r²SCAN's own valence band, whose holes may hold the barrier up", "in 3 of its 4 cells the two crystals have mixed, so the interface isn't abrupt: the barrier there is that of the mixed layer found, and not of the contact's own crystal and face, and the interface energy includes the heat of that reaction, as far as this thin cell and short search let it go", "the search could add or remove atoms at the chemical potentials given, as if from a reservoir, and the interface energy includes what that gained; had the two crystals been their only source, with pure elements left over, the same cells would give 1.05 J/m², or less if those elements reacted in turn"]}, "run_times": ["structure search with the learned potential PET-MAD, 6 runs (120 to 174 atoms): 477 to 829 s each on 16 vCPUs (AMD EPYC, Intel Xeon).", "r²SCAN relaxation in our DFT code, 2 runs (120 to 128 atoms): 153 to 318 s each on 16 vCPUs (AMD EPYC, Intel Xeon).", "r²SCAN single point in our DFT code (128 atoms): 719 s on 16 vCPUs (AMD EPYC).", "r²SCAN relaxation in our DFT code, 2 runs (171 to 174 atoms): 260 to 292 s each on 60 vCPUs (AMD EPYC, Intel Xeon).", "r²SCAN single point in our DFT code, 2 runs (171 to 174 atoms): 109 to 148 s each on 60 vCPUs (AMD EPYC, Intel Xeon).", "r²SCAN single point in our DFT code (120 atoms): 173 s on 16 vCPUs (AMD EPYC)."]}